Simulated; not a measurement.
{"formula": "ScTaRuIr", "space_group": "F-43m", "property": "Mössbauer parameters", "of": {"nucleus": "193Ir"}, "method": {"name": "r²SCAN", "program": "dft", "known_error": "In our tests its isomer shifts missed 7 measured ones by 0.12 mm/s on average, of a range of 2.5, but none was in an alloy."}, "notes": ["The parameters are for atoms at rest. They are calculated with harder PAW data than usual. Velocities are for the γ ray of 73 keV.", "The hyperfine field rests on the calculated magnetic order, leaves out its orbital and dipolar parts, which can be as large, and isn't given as a value. It has hardly been tested at this nucleus, and may be several times off.", "The isomer shift is against Ir metal, from the density at the nucleus by a straight line that is fitted to the measured shifts of 7 sites. So few sites make the known error itself unsure, and five of them are complex ions, which we calculated in salts of our own choice.", "The values leave out spin–orbit coupling.", "The remaining notes are on the crystal's structure and ground state.", "The magnetic orders were compared without spin–orbit coupling, which is strong on Ru, and can change which is lowest."], "caution": "The crystal's structure or ground state is in some doubt; see the notes after the results.", "values": {"sites": {"Ir": {"isomer_shift_mm_per_s": 1.48, "quadrupole_splitting_mm_per_s": 0, "contact_hyperfine_field_T": null}}}, "structure": {"cell": {"a": 6.365}, "sites": [["Sc", "4a", 0, 0, 0], ["Ta", "4b", 0.5, 0.5, 0.5], ["Ru", "4c", 0.25, 0.25, 0.25], ["Ir", "4d", 0.75, 0.75, 0.75]], "relaxed_in": "r²SCAN", "starting_structure": "a calculated one from the Alexandria database"}, "ground_state": {"method": "r²SCAN", "program": "dft", "energy_above_hull_meV_per_atom": 88, "magnetic_order": "ferromagnetic", "kind_of_order_is_decided_in_this_method": false}, "notes_on_the_results": {"notes": ["At Ir the calculation gives a contact hyperfine field of +81.1 T, counted as positive along the crystal's net spin moment.", "By Löwdin's projections, Ir's d orbitals hold 7.96 electrons. These counts move charge from anions to cations, so they compare only between sites with like neighbours, and to about 0.03 electron.", "The remaining notes are on the crystal's structure and ground state.", "The magnetic order is undecided, since the lowest states are too close to rank with confidence. DFT often gives a metal weak moments that the real one lacks, so this one's may not be real."]}, "run_times": {"this_property": ["r²SCAN single point with electric field gradients (4 atoms, 25×25×25 k-mesh, spin-polarised, 800 eV cutoff): 1.7 min on 16 vCPUs (AMD EPYC).", "r²SCAN single point with electric field gradients (4 atoms, 18×18×18 k-mesh, spin-polarised, 800 eV cutoff): 3.6 min on 4 vCPUs (Intel Xeon).", "r²SCAN single point (4 atoms, 3,456 k-points, spin-polarised): 29 s on 4 vCPUs (AMD EPYC).", "Together these used 44 vCPU-minutes."]}}